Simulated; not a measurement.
{"formula": "Ni6CuGa3", "space_group": "P2_1/m", "property": "orbital make-up of the electronic states", "method": {"name": "r²SCAN, with Löwdin's projections of the states", "program": "our DFT code", "known_error": "In our tests on 61 crystals, our DFT code and VASP agreed within 0.05 eV on a centre and 1 point on a share nine times in ten, but another choice of orbitals often changes a share by 10 to 60% of itself, and typically moves a centre by 0.1 eV, or by 0.3 for an early metal's d and 0.7 for a metal's p."}, "notes": ["Our DFT code projects the states on free atoms' orbitals, made orthogonal by Löwdin's method, and our own script averages over energy, so counts and shares are approximate.", "A shell's centre is the mean energy of the middle 80% of its filled states, over all its element's atoms, and its marks are the means around their 10% and 90% points. Its count includes its share of the bonds, so a formally empty shell has one too.", "Energies are from the Fermi level, and states are counted down to −12 eV, or −17 for Ga 4s and Ga 4p. A shell may have gaps between its marks, so its centre is a mean and needn't be a level. Weight in a distant band can pull a mark far out, and the centre too.", "Densities of states are of both spins, and are converged to about 5%, except beside narrow peaks and in dips. Those at the Fermi level are averaged over about 0.1 eV, so beside a steep edge they take in its tail.", "The rest of the states lies in shells that aren't named, such as most elements' outer s, or in no orbital, as between the atoms. Most metals' empty p shells aren't projected on, so their neighbours' counts and shares take in part of that weight."], "values": {"filled_shells": {"Ni 3d": {"electrons_per_atom": 8.9, "centre_eV": -1.87, "lower_mark_eV": -3.7, "upper_mark_eV": -0.6}, "Cu 3d": {"electrons_per_atom": 9.7, "centre_eV": -3.05, "lower_mark_eV": -4.4, "upper_mark_eV": -1.3}, "Ga 4s": {"electrons_per_atom": 1.2, "centre_eV": -7.68, "lower_mark_eV": -10.6, "upper_mark_eV": -3.5}, "Ga 4p": {"electrons_per_atom": 2.5, "centre_eV": -4.48, "lower_mark_eV": -8.5, "upper_mark_eV": -1.5}}, "states_at_the_fermi_level_per_eV_per_atom": 0.52, "mean_states_per_eV_per_atom_in_ranges_from_the_fermi_level": {"−1.5 to 0 eV": 1.69, "−0.3 to 0 eV": 0.73, "0 to 0.3 eV": 0.45, "0 to 1.5 eV": 0.38}, "shares_at_the_fermi_level_percent": {"Ni 3d": 74, "Ga 4p": 12, "Cu 3d": 3, "Ga 4s": 3, "the rest": 9}, "states_at_the_fermi_level_per_eV_per_atom_of_its_element": {"Ni 3d": 0.64, "Cu 3d": 0.15, "Ga 4s": 0.044, "Ga 4p": 0.21}}, "structure": {"cell": {"a": 6.718, "b": 4.111, "c": 8.845, "beta": 111.49}, "sites": [["Ni", "2e", 0.014, 0.25, 0.1757], ["Ni", "2e", 0.0135, 0.25, 0.6794], ["Ni", "2e", 0.2129, 0.25, 0.4749], ["Ni", "2e", 0.4136, 0.25, 0.2761], ["Ni", "2e", 0.6113, 0.25, 0.0738], ["Ni", "2e", 0.808, 0.25, 0.8684], ["Cu", "2e", 0.6121, 0.25, 0.5712], ["Ga", "2e", 0.2003, 0.25, 0.9801], ["Ga", "2e", 0.4236, 0.25, 0.7751], ["Ga", "2e", 0.8257, 0.25, 0.3798]], "relaxed_in": "r²SCAN", "starting_structure": "a calculated one from the Alexandria database"}, "ground_state": {"method": "r²SCAN", "program": "our DFT code", "energy_above_hull_meV_per_atom": 53, "magnetic_order": "none"}, "notes_on_the_results": {"notes": ["Within 1.5 eV of the Fermi level the density of states, per eV and atom and averaged over about 0.1 eV, is highest (2.54) at −1.05 eV. Within 1.5 eV of the Fermi level it is lowest (0.30) at the upper end of that range."]}, "run_times": {"this_property": ["Our DFT code, r²SCAN single point with density of states (20 atoms, 270 k-points, 1,408-point k-mesh for the density of states): 4.7 min on 16 vCPUs (Intel Xeon)."]}}